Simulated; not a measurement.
{"formula": "FeSi", "space_group": "P2_13", "property": "a first look at the mean thermal expansion and, from orthorhombic up, each axis's", "method": {"name": "quasi-harmonic phonons in a learned potential, starting from the crystal as relaxed in r²SCAN", "program": "the learned potential PET-OMat", "settings": {"potential": "PET-OMat"}, "run_in": "PET-OMat", "by_quantity": ["bulk modulus: PET-OMat, Reuss's bound at 300 K, on a structure that the potential relaxed and DFT didn't", "Grüneisen parameter, linear thermal expansion: PET-OMat, quasi-harmonic to first order, on a structure that the potential relaxed and DFT didn't, at 300 K", "heat capacity: PET-OMat, quasi-harmonic to first order, at constant pressure, on a structure that the potential relaxed and DFT didn't, at 300 K", "mean linear thermal expansion: PET-OMat, quasi-harmonic to first order, on a structure that the potential relaxed and DFT didn't"], "in_general": "The potential, not DFT, relaxes the crystal, whose phonons are calculated with it pulled and pushed. Grüneisen's relation gives the expansion, at the volume of 0 K. A potential's phonons can change erratically with strain. Which axis expands most is often wrong. The potential gives the forces and stresses. Our own scripts relax the crystal and take its compliance and force constants by finite differences, phonopy interpolates those, and the scripts sum over the modes.", "caveats": ["This first-order formula was chosen here over the full quasi-harmonic one because it matched measured expansions better, and this crystal may have been among those compared."]}, "notes": ["Thermal expansion, quasi-harmonic to first order, in the learned potential PET-OMat, which learned PBE. The potential itself relaxed the crystal, to 10.99 Å³ per atom, and every value here is for that structure, which DFT didn't relax. The phonons are on a dense mesh, with the crystal pulled and pushed a little. It leaves out electrons, spins, defects, melting and other changes of phase, and any anharmonicity beyond the modes' shift with strain. PET-OMat takes no spins as input, and learned mostly from parallel ones."], "structure": {"cell": {"a": 4.445}, "sites": [["Fe", "4a", 0.1109, 0.1109, 0.1109], ["Si", "4a", 0.4052, 0.4052, 0.4052]], "relaxed_in": "r²SCAN", "starting_structure": "a calculated one from the Materials Project"}, "values": {"mean_linear_thermal_expansion_at_300_K_by_a_learned_potential_in_10⁻⁶/K": 8.1, "mean_linear_thermal_expansion_from_300_to_1000_K_by_a_learned_potential_in_10⁻⁶/K": 9.1, "mean_Grüneisen_parameter_at_300_K_by_a_learned_potential": 1.63, "thermal_pressure_coefficient_at_300_K_by_a_learned_potential_in_MPa/K": 5.14, "Reuss_bulk_modulus_at_300_K_by_a_learned_potential_in_GPa": "207.1 (and 217.8 at 0 K without vibrations)", "heat_capacity_at_constant_pressure_at_300_K_by_a_learned_potential_in_J/(K·mol_of_atoms)": 21.3, "thermal_expansion_along_a_at_300_K_by_a_learned_potential_in_10⁻⁶/K": 8.1, "thermal_expansion_along_b_at_300_K_by_a_learned_potential_in_10⁻⁶/K": 8.1, "thermal_expansion_along_c_at_300_K_by_a_learned_potential_in_10⁻⁶/K": 8.1}, "notes_on_the_results": {"notes": ["At 300 K the mean linear coefficient is 8.1 × 10⁻⁶/K. The mean coefficient is 3.1 at 100 K, 6.7 at 200 K, 8.7 at 400 K, 9.0 at 500 K, 9.3 at 700 K, 9.5 at 1000 K and 9.5 at 1300 K, and averages 9.1 from 300 to 1000 K. The modes and the stiffness are kept as at 0 K, so a real crystal's coefficient usually rises further when hot.", "At 300 K the coefficient is the mean Grüneisen parameter, 1.63, times the heat capacity, 3.16 J/(K cm³), over three times the bulk modulus, 211.4 GPa by Reuss's bound, all at the volume that zero-point motion gives at 0 K. The first two multiply to the thermal pressure coefficient, by which the pressure rises at fixed volume: 5.14 MPa/K.", "The lowest third of the modes, at 193 cm⁻¹ on average and with 70% of their kinetic energy on Fe, have a Grüneisen parameter of 1.63, and add 3.0 × 10⁻⁶/K to the mean coefficient. For the middle third (283 cm⁻¹, 55% on Fe) those are 1.59 and 2.7, and for the highest (403 cm⁻¹, 76% on Si) 1.67 and 2.4.", "Zero-point motion changes the static crystal's volume by +0.60%, and warming to 300 K by a further +0.41%. That takes the bulk modulus from the static crystal's 217.8 GPa to 207.1. The heat capacity at 300 K is 21.0 J/(K·mol of atoms) at constant volume, and 21.3 at constant pressure."]}, "run_times": {"this_calculation": ["The learned potential PET-OMat, relaxation (8 atoms): 10 s on 4 vCPUs (AMD EPYC).", "The learned potential PET-OMat, relaxation, and quasi-harmonic phonons in supercells (8-atom unit cell): 47 s on 4 vCPUs (Intel Xeon).", "Together these used 3.8 vCPU-minutes."]}}